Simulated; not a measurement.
{"formula": "Ca3Mg2Cu2Sb4", "space_group": "P-3m1", "property": "surface energy and band edges", "of": {"face": "(1 0 -1 1)", "termination": "Cu, with Sb at 1.27 Å, Ca at 2.05 Å, Mg at 2.15 Å and Sb at 2.86 Å beneath it as cut"}, "method": {"name": "r²SCAN+rVV10 on a slab, with HSE06 for the band edges that are marked so", "program": "dft", "known_error": "In our tests on ten faces, ionisation energies were on average 0.4 eV off in HSE06 and 0.8 in r²SCAN, and up to 1.1 and 1.7 too low (MgO), and seven faces' affinities 0.3 and 0.4 eV off on average, and up to 0.9 and 1.2; the surface energy is untested."}, "notes": ["The cut isn't flat, but goes round some atoms.", "The slab is bare and stoichiometric. A learned potential (PET-OMat) chose its cut and starting positions, from which r²SCAN+rVV10 relaxed it, with its middle held. A reconstruction may have been missed.", "The remaining notes are on the crystal's structure and ground state.", "With spin–orbit coupling a gap in r²SCAN+rVV10 is usually too narrow, so it needn't be nearer the real one than the gap without."], "caution": "The crystal's structure or ground state is in some doubt; see the notes after the results.", "structure": {"cell": {"a": 4.508, "c": 15.697}, "sites": [["Ca", "1a", 0, 0, 0], ["Ca", "2c", 0, 0, 0.2564], ["Mg", "2d", "1/3", "2/3", 0.4381], ["Cu", "2d", "1/3", "2/3", 0.8702], ["Sb", "2d", "1/3", "2/3", 0.1278], ["Sb", "2d", "1/3", "2/3", 0.6244]], "relaxed_in": "r²SCAN+rVV10", "starting_structure": "a calculated one from the Alexandria database", "slab": {"atoms": 55, "thickness_A": 18.9, "surface_cell": {"a": 4.51, "b": 16.33, "gamma": 82.1}}}, "values": {"surface_energy_J_per_m2": 0.78, "ionisation_energy_eV": 3.47, "electron_affinity_eV": 3.16, "ionisation_energy_hse06_eV": 3.57, "electron_affinity_hse06_eV": 2.95, "gap_at_face_eV": 0.32, "tensile_surface_stress_averaged_over_directions_N_per_m": 0.1, "outer_atoms_move_out_from_slab_middle_A": {"Cu": -0.55}}, "ground_state": {"method": "r²SCAN+rVV10", "program": "dft", "energy_above_hull_meV_per_atom": 13, "magnetic_order": "none"}, "notes_on_the_results": {"notes": ["The cut breaks 8.2 Ca–Sb (3.21 to 3.29 Å), 2.7 Cu–Sb (2.60 Å) and 2.7 Mg–Sb (2.78 Å) bonds per nm², besides 11.0 Ca–Cu (3.27 to 3.31 Å) and 1.4 Mg–Mg (3.25 Å) contacts, for the two new faces together.", "The values leave out spin–orbit coupling, which takes the crystal's gap from 0.32 to 0.18 eV, and can move both band edges.", "The remaining notes are on the crystal's structure and ground state.", "In r²SCAN+rVV10, a gap as narrow as this crystal's is often half the real one, or less."]}, "run_times": {"this_property": ["The learned potential PET-OMat, first guess at the structure, which DFT may not use (11 atoms): 9 s on 4 vCPUs (Intel Xeon).", "The learned potential PET-OMat, screening and relaxations of candidate slabs, 3 runs (at most 128 atoms): from 72 s (1 face) to 5.1 min (14 faces) on 16 vCPUs, summing to 9.3 min.", "r²SCAN+rVV10 relaxation in a fixed cell (11 atoms, 25 k-points, cell with vacuum, 4 steps): 23 s on 4 vCPUs (Intel Xeon).", "r²SCAN+rVV10 relaxation in a fixed cell, 5 runs (cell with vacuum): from 12 s (22 atoms, 25 k-points, 2 steps) to 3.6 min (110 atoms, 6 k-points, 8 steps) on 16 vCPUs, summing to 8.7 min.", "r²SCAN+rVV10 single point, 5 runs (11 atoms): from 9 s (16 k-points, cell with vacuum) to 42 s (126 k-points) on 4 vCPUs (Intel Xeon), summing to 2.1 min.", "r²SCAN+rVV10 single point, 11 runs: from 12 s (22 atoms, 49 k-points, cell with vacuum) to 4.7 min (55 atoms, 48 k-points, cell with vacuum) on 16 vCPUs, summing to 17 min.", "r²SCAN+rVV10 single point with band energies, 3 runs (cell with vacuum): from 15 s (22 atoms, 49 k-points, bands at 12 k-points) to 9.6 min (110 atoms, 8 k-points, bands at 14 k-points) on 16 vCPUs, summing to 11 min.", "r²SCAN+rVV10 single point with band energies, 2 runs (11 atoms, bands at 1 k-point): 17 s (72 k-points) and 19 s (98 k-points) on 4 vCPUs (Intel Xeon).", "HSE06 single point (11 atoms, 72 k-points): 25 s on 16 vCPUs (AMD EPYC).", "HSE06 single point, 3 runs (cell with vacuum): from 14 s (11 atoms, 16 k-points) to 8.6 min (66 atoms, 4 k-points) on 16 vCPUs (Intel Xeon), summing to 12 min.", "Together these used 16 vCPU-hours.", "These runs were for 4 cuts of its faces together."]}}